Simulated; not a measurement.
{"formula": "VBO4", "space_group": "I-4", "property": "second-order optical susceptibility", "method": {"name": "r²SCAN perturbation theory to third order, for the electrons at low frequency with the ions held", "program": "The DFT code, with our own scripts for the figures over directions", "known_error": "In our tests on 17 crystals with gaps over 1.5 eV in r²SCAN, a main entry was typically 15% from the one measured with infrared light and at worst 3 times it, in NaNO₂, and small entries were far rougher."}, "notes": ["The response has local fields but no excitons, and keeps r²SCAN's own gap, which is about 3.3 eV on its k-mesh, though a mesh can miss the band edges.", "d is half of χ⁽²⁾, in Voigt's notation with x, y and z along a, b and c. Symmetry, and Kleinman's at low frequency, gives the entries that aren't listed, and all change sign in the inverted crystal.", "A powder's d is Kurtz and Perry's root mean square over orientations, which ignores phase matching. The largest d is a size, without its sign.", "Miller's ratio is the powder's d over the cube of the mean linear susceptibility.", "The remaining notes are on the crystal's structure and ground state.", "In our tests on thirteen oxides of pentavalent V, the gap in r²SCAN was from 13% narrower than the measured one to 30% wider, and more often wider."], "caution": "The crystal's structure or ground state is in some doubt; see the notes after the results.", "values": {"powder_d_pm_per_V": 6.73, "largest_d_with_pump_and_harmonic_polarised_alike_pm_per_V": 9.2, "light_polarised_for_that_d": "at θ = 55° from z and φ = −14° from x", "d_pm_per_V": {"d31": -7.09, "d14": 3.62}, "refractive_indices_for_light_polarised": {"across c": 1.847, "along c": 1.858}, "miller_ratio_pm_per_V": 0.472}, "structure": {"cell": {"a": 4.823, "c": 7.226}, "sites": [["V", "2a", 0, 0, 0], ["B", "2c", 0, 0.5, 0.25], ["O", "8g", 0.0997, 0.2727, 0.1342]], "relaxed_in": "r²SCAN", "starting_structure": "a calculated one from the Materials Project"}, "ground_state": {"method": "r²SCAN", "program": "dft", "energy_above_hull_meV_per_atom": 17, "magnetic_order": "none"}, "notes_on_the_results": {"notes": ["The remaining notes are on the crystal's structure and ground state.", "Learned potentials relaxed some other structures of this formula and put them higher, and DFT didn't calculate them, so one may still be lower."]}, "run_times": {"this_property": ["r²SCAN DFPT Raman tensors and χ⁽²⁾ with their ground state (6 atoms, 4×4×4 k-mesh, further k-points of its own for the field's response): 10 s on 16 vCPUs (AMD EPYC)."]}}